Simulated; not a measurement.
{"formula": "SbO2", "space_group": "C2/c", "property": "effective masses", "method": {"name": "r²SCAN without spin–orbit coupling or phonons, as the bare bands' conductivity masses, averaged over each edge's carriers at 300 K", "program": "The DFT code and BoltzTraP2 26.3.1", "known_error": "In our tests against HSE06 with spin–orbit coupling, r²SCAN's mean masses were 8% off for the electrons of 12 semiconductors and 13% off for the holes of nine, which were mostly too light."}, "notes": ["A carrier's mass is the harmonic mean over directions.", "The distance to the next band is the least at one k-point, among the states within 0.1 eV of the edge.", "Coordinates of k are in the reciprocal axes of the conventional cell.", "The remaining notes are on the crystal's structure and ground state.", "The gap in r²SCAN is typically 20 to 30% too narrow, by our tests."], "caution": "The crystal's structure or ground state is in some doubt; see the notes after the results.", "structure": {"cell": {"a": 12.127, "b": 4.864, "c": 5.406, "beta": 104.21}, "sites": [["Sb", "4c", 0.25, 0.25, 0], ["Sb", "4e", 0, 0.2124, 0.25], ["O", "8f", 0.0938, 0.0876, 0.9657], ["O", "8f", 0.1924, 0.5517, 0.1761]], "relaxed_in": "r²SCAN", "starting_structure": "a calculated one from the Alexandria database"}, "values": {"electron_mass_mₑ": 0.81, "electron_masses_by_direction_mₑ": {"normal to the ab plane": 0.49, "along b": 0.72, "along a": 4.1}, "electron_density_of_states_mass_mₑ": 1.6, "effective_density_of_conduction_states_at_300_K_per_cm3": 5.2e+19, "conduction_bottom_at": "near k = (0.63, 0, 0.03)", "distance_to_the_next_conduction_band_eV": 1.18, "hole_mass_mₑ": 1.9, "hole_masses_by_direction_mₑ": {"at 14° from [10−1]": 0.82, "at 29° from [101]": 4.3, "along b": 6.4}, "hole_density_of_states_mass_mₑ": 3.7, "effective_density_of_valence_states_at_300_K_per_cm3": 1.8e+20, "valence_top_at": "near k = (0.22, 0.02, 0.11)", "distance_to_the_next_valence_band_eV": 0.37}, "ground_state": {"method": "r²SCAN", "program": "dft", "energy_above_hull_meV_per_atom": 0, "magnetic_order": "none"}, "notes_on_the_results": {"notes": ["The remaining notes are on the crystal's structure and ground state.", "The crystal's relaxation moved far from the starting structure."]}, "run_times": {"this_property": ["r²SCAN single point with band energies, 2 runs (12 atoms, 60 k-points): 7 s (bands at 2 k-points) and 14 s (bands at 104 k-points) on 4 vCPUs (AMD EPYC).", "r²SCAN single point with band energies, 4 runs (12 atoms, 60 k-points): from 7 s (bands at 236 k-points) to 13 s (bands at 320 k-points) on 16 vCPUs (AMD EPYC), summing to 41 s.", "BoltzTraP2, band interpolation and Boltzmann transport (12 atoms, 3 bands, 575 irreducible k-points): 8 s on 4 vCPUs (AMD EPYC).", "Together these used 13 vCPU-minutes."]}}